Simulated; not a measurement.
{"formula": "MgP6N12H4", "space_group": "Cmce", "property": "electronic permittivity and Born charges", "method": {"name": "HSE06 perturbation theory, with the ions held, on the structure from r²SCAN", "program": "dft", "known_error": "In our tests of HSE06 on 19 crystals without moments, the electronic permittivity was typically 2% from the measured one, and at worst 35% too low, but no tested crystal was molecular or hydrogen-bonded."}, "notes": ["The indices and the reflectance, at normal incidence, hold well below the gap and above the vibrations, and the polarisability is by Clausius and Mossotti's relation. A single permittivity is a mean over directions, and the single index and the reflectance follow from the mean electronic permittivity. The principal indices are listed lowest first, and the birefringence is their spread.", "Tensors have x along a and y in the plane of a and b, and a Born tensor is that of the atom at its site's listed position, with a row for each direction of the field. An element's sites are numbered in the structure's order.", "The structure's stability wasn't tested in HSE06.", "The remaining notes are on the crystal's structure and ground state.", "The gap in r²SCAN is typically 20 to 30% too narrow, by our tests."], "structure": {"cell": {"a": 8.441, "b": 4.838, "c": 21.483}, "sites": [["Mg", "4a", 0, 0, 0], ["P", "8f", 0, 0.0965, 0.2889], ["P", "16g", 0.1646, 0.0041, 0.413], ["N", "8f", 0, 0.0772, 0.774], ["N", "8f", 0, 0.13, 0.4377], ["N", "16g", 0.1525, 0.0212, 0.3343], ["N", "16g", 0.1844, 0.1844, 0.0658], ["H", "16g", 0.2398, 0.0154, 0.1872]], "relaxed_in": "r²SCAN", "starting_structure": "a calculated one from the Materials Project"}, "values": {"electronic_permittivity": 3.71, "refractive_index": 1.93, "principal_refractive_indices": [1.887, 1.935, 1.959], "birefringence": 0.072, "reflectance_below_the_gap": 0.1, "electronic_polarisability_Å3_per_formula_unit": 24.9, "electronic_permittivity_tensor": [[3.74, 0, 0], [0, 3.84, 0], [0, 0, 3.56]], "born_charges_e": [{"site": "Mg", "mean": 2.51, "tensor": [[2.31, 0, 0], [0, 2.32, 0.01], [0, 0, 2.89]]}, {"site": "P1", "mean": 3.81, "tensor": [[3.11, 0, 0], [0, 4.31, 0.53], [0, -0.68, 4.03]]}, {"site": "P2", "mean": 3.76, "tensor": [[4.02, -0.61, 0.43], [0.57, 4.01, -0.15], [0, -0.09, 3.26]]}, {"site": "N1", "mean": -2.45, "tensor": [[-1.6, 0, 0], [0, -3.42, -1.11], [0, -0.97, -2.32]]}, {"site": "N2", "mean": -2.31, "tensor": [[-3.43, 0, 0], [0, -1.81, -0.32], [0, -0.29, -1.68]]}, {"site": "N3", "mean": -1.97, "tensor": [[-2.0, 0.23, -0.66], [0.1, -1.39, 0.11], [-0.49, 0.19, -2.53]]}, {"site": "N4", "mean": -2.42, "tensor": [[-2.33, 0.84, -0.29], [0.77, -3.21, -0.17], [-0.3, -0.19, -1.71]]}, {"site": "H", "mean": 0.47, "tensor": [[0.7, 0.02, -0.18], [0.08, 0.47, -0.11], [-0.2, -0.07, 0.24]]}]}, "ground_state": {"method": "r²SCAN", "program": "dft", "energy_above_hull_meV_per_atom": 0, "magnetic_order": "none"}, "run_times": {"this_property": ["HSE06 single point (46 atoms, 9 k-points): 32 s on 16 vCPUs (Intel Xeon).", "HSE06 DFPT permittivity and Born charges with their ground state (46 atoms, 9 k-points, further k-points of its own for the field's response): 76 s on 16 vCPUs (AMD EPYC).", "Together these used 29 vCPU-minutes."]}}